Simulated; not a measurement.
{"material": "amorphous As₁₁Te₈₉", "family": "selector and phase-change alloys", "design": {"base": "Te", "second": "As", "second_percent": 11, "third": null, "third_percent": 0, "fourth": null, "fourth_percent": 0}, "nominal_atomic_percent": {"As": 11.0, "Te": 89.0}, "method": "A learned potential (a NEP) made 4 melts of about 100 atoms at 1400 K. The DFT code then cooled them on r²SCAN+rVV10's own forces, from 1200 to 300 K at 14 K/ps under 0.3 GPa, at Γ, with large-core PAW datasets, a cutoff of 300 eV, a smearing of 0.15 eV, steps of 12 fs and a loose convergence of the electrons. It then relaxed the atoms and the volume at 0 K, with its usual datasets. The load was chosen to bring six trial glasses near their measured densities when a learned potential cooled them. So fast a quench leaves more disorder than a real glass has, and the composition may really crystallise or unmix. The DFT code calculated the cells in r²SCAN+rVV10 at Γ, without spin. A cell counts as relaxed if no force is over 0.15 eV/Å. A learned potential proposes how the ions follow a strain or a field, and directions in which it slides are pinned. That can leave one cell's modulus a fifth too high. The moduli are Voigt's averages, an upper bound. Neighbours are counted within 0.4 Å of the sum of their covalent radii but not across four-membered rings, and their means are over the atoms. The mean bond length averages each kind of bond's median. The formation energy is from the elements' crystals, in the same build and at the same cutoff but on their own k-meshes, with no correction. The electrons' responses are plain r²SCAN's. ε∞ and the Born charges are by perturbation theory, on a shifted 2×2×2 mesh. The spectrum is the DFT code's, of independent electrons on a 2×2×2 mesh, with the empty bands raised by HSE06's shift. Tauc's line is fitted where α is 100,000 to 400,000 per cm. The index is at 1550 nm, from that spectrum alone. The index leaves out the defects' absorption, below the Tauc gap or under 0.25 eV in r²SCAN. A nearly gapless cell's index can be a fifth from the others'. The gap between a cell's HSE06 levels is left out where its gap at Γ in r²SCAN+rVV10 is under 0.25 eV, as such a cell may have a lower state with spin. In plain r²SCAN the mean gap of the cells whose HSE06 gaps are given is 0.59 eV at Γ, but 0.39 eV on the spectrum's mesh, so a gap at Γ can overstate a cell's band gap.", "check_against_measurements": "None of these values has been checked against measurements.", "density_g_per_cm3": {"mean": 5.557, "standard_error": 0.019, "cells": 4}, "youngs_modulus_gpa": null, "refractive_index": {"mean": 4.777, "standard_error": 0.178, "cells": 4}, "static_dielectric_constant": {"mean": 35.077, "standard_error": 1.826, "cells": 3}, "tauc_gap_ev": {"mean": 0.637, "standard_error": 0.06, "cells": 4}, "mean_coordination": {"mean": 2.294, "standard_error": 0.036, "cells": 4}, "mean_bond_length_angstrom": {"mean": 2.778, "standard_error": 0.008, "cells": 4}, "formation_energy_ev_per_atom": {"mean": 0.119, "standard_error": 0.002, "cells": 4}, "reuss_lower_bound_on_youngs_modulus_gpa": null, "neighbours": {"As": {"As": {"number": 0.364, "median_distance_angstrom": 2.492}, "Te": {"number": 2.636, "median_distance_angstrom": 2.656}}, "Te": {"As": {"number": 0.324, "median_distance_angstrom": 2.656}, "Te": {"number": 1.883, "median_distance_angstrom": 2.828}}}, "spectrum": {"note": "Near and below the gap it includes the defect states that so fast a quench leaves. There one cell's transition can dominate, and so coarse a mesh can exaggerate it. Points that those lowest transitions dominate are left out.", "photon_energy_ev": [0.1, 1.1, 1.6, 2.1, 2.6, 3.1, 3.6], "epsilon_2": [0.0, 8.886, 17.212, 20.634, 19.676, 16.68, 12.541]}, "each_cells_hse06_gap_between_levels_at_gamma_ev": [0.914, null, 0.847, 0.889], "hse06_shift_of_the_spectrum_ev": 0.308, "each_cells_refractive_index": [5.128, 4.302, 4.687, 5.078], "notes_on_the_results": {"why_null": "Values of youngs_modulus_gpa and reuss_lower_bound_on_youngs_modulus_gpa that aren't known to be sound are left out.", "remarks": ["Cell 2 gave no response to a field. Its gap in r²SCAN is under 0.25 eV, at Γ or on a 2×2×2 mesh, which is too narrow for a response to a field.", "HSE06's highest filled and lowest empty levels at Γ may be a defect's.", "HSE06's shift is how much further apart it puts the six levels on each side of the gap, on average, than r²SCAN does.", "Tauc's line is fitted to the cells' mean r²SCAN spectrum of independent electrons, raised by HSE06's shift, where α is 100,000 to 400,000 cm⁻¹.", "The cells that have a spectrum have a mean density of 5.557 g/cm³.", "These cells' mean spectrum absorbs at the index's wavelength (α is about 60,000 cm⁻¹), so that figure is the real part."]}, "run_times": ["melt and quench on a learned NEP in LAMMPS, and an anneal on PET-MAD-S 1.6, of which only 4 hot melts are used here, 6 runs (97 to 104 atoms): 796 to 1,253 s each on 4 vCPUs (AMD EPYC).", "r²SCAN+rVV10 dynamics in the DFT code, for one of a quench's four stages, 16 runs (97 to 104 atoms): 138 to 254 s each on one H100.", "r²SCAN+rVV10 relaxation, 4 runs (97 to 104 atoms): 258 to 444 s each on 8 vCPUs (AMD EPYC).", "r²SCAN optical spectrum and HSE06 levels in the DFT code, 4 runs (97 to 104 atoms): 148 to 199 s each on 16 vCPUs (AMD EPYC).", "r²SCAN+rVV10 elastic constants in the DFT code, with the ions' moves proposed by the learned potential PET-MAD-S 1.6, 4 runs (97 to 104 atoms): 230 to 403 s each on 16 vCPUs (AMD EPYC).", "r²SCAN response to a field in the DFT code, 3 runs (97 to 104 atoms): 38 to 43 s each on one H100.", "r²SCAN+rVV10 force constants in the DFT code, along moves proposed by the learned potential PET-MAD-S 1.6, 3 runs (97 to 104 atoms): 177 to 221 s each on 16 vCPUs (AMD EPYC, Intel Xeon)."]}